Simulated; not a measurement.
{"formula": "MoNiP2", "space_group": "P6_3/mmc", "property": "electric field gradients and quadrupole couplings", "method": {"name": "r²SCAN", "program": "our DFT code", "known_error": "In our tests on 74 crystals, 83 quadrupole couplings of various elements lay typically 10% from the measured ones, and within 25% four times in five, though small ones can be far off."}, "notes": ["The gradients are for atoms at rest. Vzz is the tensor's principal value of largest size. A coupling is the size of eQVzz/h, for the isotope's tabulated quadrupole moment Q (Stone, IAEA, INDC(NDS)-0833, 2021).", "The gradient at Ni is less sure than the known error says. In our repeats of gradients over 0.3 × 10²¹ V/m² that passed our other checks, our DFT code's and VASP's sizes differed by over a quarter at 17 of 48 sites of Ni and 12 of 44 of Ir, against 4% of all others."], "caution": "Some of these results are doubtful; see the notes after them.", "structure": {"cell": {"a": 3.333, "c": 11.124}, "sites": [["Mo", "2b", 0, 0, 0.25], ["Ni", "2a", 0, 0, 0], ["P", "4f", "1/3", "2/3", 0.1121]], "relaxed_in": "r²SCAN", "starting_structure": "a calculated one from the Materials Project"}, "values": {"sites": {"Mo": {"Vzz_1e21_V_per_m2": -2.42, "asymmetry": 0.0, "Vzz_axis": "along c", "isotope": "95Mo", "quadrupole_coupling_size_MHz": 1.29, "highest_NQR_line_MHz": 0.386}, "Ni": {"Vzz_1e21_V_per_m2": -2.01, "asymmetry": 0.0, "isotope": "61Ni", "quadrupole_coupling_size_MHz": 7.87, "highest_NQR_line_MHz": 3.94}, "P": {"Vzz_1e21_V_per_m2": 1.21, "asymmetry": 0.0}}}, "ground_state": {"method": "r²SCAN", "program": "our DFT code", "energy_above_hull_meV_per_atom": 0, "magnetic_order": "none"}, "notes_on_the_results": {"notes": ["By Löwdin's projections, Mo's d orbitals hold 5.46 electrons, and dxy + dx²−y² − (dxz + dyz)/2 − dz² is +0.12, with z along the axis of Vzz. These counts move charge from anions to cations, so they compare only between sites with like neighbours, and to about 0.03 electron. A positive imbalance makes Vzz more positive, but uneven p orbitals, which aren't counted, often outweigh it.", "At Ni and P, a coarser mesh of k-points may change the gradient by up to a quarter, or by 0.04 × 10²¹ V/m² where it is small."]}, "run_times": {"this_property": ["Our DFT code, r²SCAN single point with electric field gradients (8 atoms, 4,608 k-points): 6 s on 16 vCPUs (AMD EPYC).", "Our DFT code, r²SCAN single point with electric field gradients (8 atoms, 2,166 k-points): 13 s on 4 vCPUs (AMD EPYC).", "Our DFT code, r²SCAN single point (8 atoms, 1,125 k-points): 9 s on 4 vCPUs (AMD EPYC).", "Together these used 3.1 vCPU-minutes."]}}